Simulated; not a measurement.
{"formula": "PdCd2In", "space_group": "P6_3/mmc", "property": "plasma frequency and Fermi velocity", "method": {"name": "r²SCAN", "program": "The DFT code and BoltzTraP2 26.3.1", "known_error": "In our tests on 28 metals, its plasma frequencies missed the measured ones by 13% in the median and were mostly too high, most of all in the magnets Fe and FeSn, at 1.7 and 2.6 times the measured."}, "notes": ["BoltzTraP2 interpolated the bands from 264 irreducible k-points. The sums over the Fermi surface are at 300 K, without spin–orbit coupling. The plasma frequency is Drude's, unscreened. All electrons are taken to have one mean free path λ, which isn't calculated. Correlations that make electrons heavier are left out."], "values": {"plasma_frequency_eV": 6.39, "rms_fermi_velocity_1e5_m_per_s": 11.3, "resistivity_times_mean_free_path_1e-16_ohm_m2": 14.1, "lowest_plasma_frequency_eV": 4.7, "highest_plasma_frequency_eV": 7.08, "resistivity_times_mean_free_path_along_best_axis_1e-16_ohm_m2": 12.0, "resistivity_times_mean_free_path_along_worst_axis_1e-16_ohm_m2": 21.8}, "structure": {"cell": {"a": 4.647, "c": 8.649}, "sites": [["Pd", "2c", "1/3", "2/3", 0.25], ["Cd", "4f", "1/3", "2/3", 0.5742], ["In", "2b", 0, 0, 0.25]], "relaxed_in": "r²SCAN", "starting_structure": "a calculated one from the Alexandria database"}, "ground_state": {"method": "r²SCAN", "program": "dft", "energy_above_hull_meV_per_atom": 25, "magnetic_order": "none"}, "notes_on_the_results": {"notes": ["The plasma frequency is 7.08 eV in the ab plane and 4.70 along c, with a root mean square of 6.39. On their own k-mesh, these sums have 0.25 states per eV and atom at the Fermi level.", "The resistivity times λ is 12.0 × 10⁻¹⁶ Ω m² in the ab plane and 21.8 along c, with a harmonic mean of 14.1."]}, "run_times": {"this_property": ["r²SCAN single point with band energies, 4 runs (8 atoms, 405 k-points): from 13 s (bands at 56 k-points) to 32 s (bands at 320 k-points) on 4 vCPUs, summing to 84 s.", "r²SCAN single point with band energies (8 atoms, 405 k-points, bands at 320 k-points): 12 s on 16 vCPUs (AMD EPYC).", "BoltzTraP2, band interpolation and Boltzmann transport, 3 runs (8 atoms, 6 bands): from 10 s (120 irreducible k-points) to 12 s (264 irreducible k-points) on 4 vCPUs (Intel Xeon), summing to 34 s.", "Together these used 11 vCPU-minutes."]}}